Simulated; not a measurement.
{"formula": "BaAg6Se4", "space_group": "I4/mmm", "property": "band gap", "method": {"name": "HSE06, without phonons or spin–orbit coupling, but for the values that name the coupling", "program": "dft", "known_error": "In our tests on 80 compounds of Cu or Ag, HSE06 missed the measured gap by 0.35 eV on average, and was usually too narrow."}, "notes": ["The change that spin–orbit coupling makes to the gap is from HSE06 made self-consistent with it.", "Coordinates of k are in the reciprocal axes of the conventional cell.", "The remaining notes are on the crystal's structure and ground state.", "r²SCAN puts Cu's and Ag's filled d levels too high, so such a compound's gap is typically 0.6 to 1.1 eV too narrow, and can close."], "caution": "Some of these results are doubtful; see the notes after them.", "structure": {"cell": {"a": 4.25, "c": 28.336}, "sites": [["Ag", "4d", 0, 0.5, 0.25], ["Ag", "8g", 0, 0.5, 0.124], ["Ba", "2a", 0, 0, 0], ["Se", "4e", 0, 0, 0.1874], ["Se", "4e", 0, 0, 0.4385]], "relaxed_in": "r²SCAN", "starting_structure": "a calculated one from the Alexandria database"}, "values": {"band_gap_eV": 0.21, "gap_type": "indirect, but nearly direct", "valence_top_at": "zone-boundary point k = (0, 0, 1)", "conduction_bottom_at": "Γ", "least_direct_gap_eV": 0.23, "least_direct_gap_at": "Γ", "band_gap_with_spin_orbit_eV": 0.13, "least_direct_gap_with_spin_orbit_eV": 0.14}, "ground_state": {"method": "r²SCAN", "program": "dft", "energy_above_hull_meV_per_atom": 42, "band_gap_eV": 0.0, "magnetic_order": "none"}, "notes_on_the_results": {"notes": ["At their nearest, the two edges' k-points lie 0.22 Å⁻¹ apart.", "In so narrow a gap the coupling may have inverted the bands, which this calculation doesn't check."]}, "run_times": {"this_property": ["HSE06 single point with band energies, 7 runs (11 atoms): from 36 s (49 k-points, bands at 3 k-points) to 56 s (81 k-points, bands at 3 k-points) on 16 vCPUs (AMD EPYC), summing to 5.3 min.", "HSE06 single point, 2 runs (11 atoms): 45 s (49 k-points) and 67 s (81 k-points) on 16 vCPUs (AMD EPYC).", "r²SCAN+SOC single point with band energies (11 atoms, 128 k-points, with a search for the band edges over many further k-points): 23 s on 16 vCPUs (AMD EPYC).", "HSE06+SOC single point with band energies, 4 runs (11 atoms, 49 k-points): from 5.6 min (bands at 3 k-points) to 5.8 min (bands at 1 k-point) on 32 vCPUs (AMD EPYC), summing to 23 min.", "Together these used 14 vCPU-hours."]}}